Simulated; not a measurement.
{"formula": "Ba10Bi4O3", "space_group": "I4/mmm", "property": "optical response and colour of a metal", "method": {"name": "r²SCAN+rVV10", "program": "dft", "known_error": "In our tests on 21 metals, its reflectance near 633 nm missed the measured one by 4 percentage points in the median, but by 19 to 28 in copper, TiN and AuAl₂, and in an earlier test by 38 in VN."}, "notes": ["The spectrum is that of independent particles, without local fields or spin–orbit coupling. The free electrons' damping isn't calculated, but taken as 0.1 eV. The transitions between bands are smeared by 0.1 eV, and their lifetimes, which would smooth peaks and dips, are left out.", "A reflectance is a flat surface's at normal incidence, and the colour is that of its mirror reflection in daylight. They and ε are means over polarisations. The film is free-standing and has that mean ε, and the sunlight is AM1.5G. The sphere is far smaller than the wavelength, and a value for a range is a mean over photon energy.", "The lowest plasmon is taken as the first energy at which ε₁ rises through zero with an ε₂ under 2, or under 5 if that zero is sharp. The strongest peak of energy loss can lie far higher."], "values": {"unscreened_plasma_energy_of_free_electrons_eV": 2.04, "least_unscreened_plasma_energy_over_polarisations_eV": 1.0, "polarisation_of_plasmon_and_onset": "across c", "lowest_plasmon_eV": 7.5, "interband_onset_eV": null, "reflectance_percent": {"450 nm": 35, "550 nm": 32, "633 nm": 28, "650 nm": 27}, "permittivity_at_633_nm": {"ε1": 9.3, "ε2": 3.5}, "interband_ε2": {"0.5 eV": 23, "0.75 eV": 9.5, "1 eV": 3.6, "1.25 eV": 1.8, "1.5 eV": 1.0, "2 eV": 3.9, "3 eV": 8.9, "5 eV": 5.6}, "colour_CIELAB": {"L*": 63, "a*": -3, "b*": -4, "C*": 5}, "sunlight_absorbed_by_an_opaque_piece_percent": 68, "daylight_through_a_10_nm_film_percent": 50, "width_of_hyperbolic_range_eV": 0.0, "absorption_of_a_small_sphere_in_water_um2_per_um3": {"400 to 700 nm": 10, "700 to 1350 nm": 10}, "mean_interband_ε2_from_800_to_2500_nm": 6.4}, "structure": {"cell": {"a": 5.371, "c": 39.875}, "sites": [["Ba", "4c", 0, 0.5, 0], ["Ba", "4e", 0, 0, 0.0681], ["Ba", "4e", 0, 0, 0.2129], ["Ba", "8g", 0, 0.5, 0.137], ["Bi", "4e", 0, 0, 0.3016], ["Bi", "4e", 0, 0, 0.4321], ["O", "2a", 0, 0, 0], ["O", "4e", 0, 0, 0.1371]], "relaxed_in": "r²SCAN+rVV10", "starting_structure": "a calculated one from the Alexandria database"}, "ground_state": {"method": "r²SCAN+rVV10", "program": "dft", "energy_above_hull_meV_per_atom": 20, "magnetic_order": "none"}, "notes_on_the_results": {"notes": ["The free electrons' plasma energy is 2.04 eV (2.4 across c and 1.0 along c). The plasmon is given for light polarised across c, where the crystal conducts best. That polarisation's ε₁ first rises through zero at 1.14 eV, but with an ε₂ of 2.8 that is too damped to count as a plasmon. With such a loss a zero counts only if its width is under a fifth of its energy, and this one's width is 0.35 eV. The lowest zero that is sharp, or has little loss, is the plasmon at 7.50 eV. By axis, the lowest plasmons are: 7.50 eV (a zero at 1.14 eV is too damped) across c and 1.17 eV along c.", "Up to 8 eV, the mean ε₂ of the transitions between bands has a local peak of 9.4 at 3.2 eV. For light polarised across c, the ε₂ of the transitions between bands is already over 1 at 0.3 eV, the lowest energy that is looked at, so no onset is given. A clear window, in which it stays under 1 just above the plasmon, is looked for only where the plasmon lies under 5 eV.", "At 633 nm, depending on the polarisation, it reflects 27% across c and 29% along c, a contrast of 3 points by the unrounded values.", "Between 0.5 and 5 eV, a small sphere of it in water absorbs with its most prominent peak at 1.02 eV, where its cross-section for each volume is 27 μm² per μm³ and ε is −2.5 + 3.5i. By 5 eV that cross-section has risen further, to 72. The sphere's plasmon needs ε₁ near −3.5 and a small ε₂.", "From 4.37 eV to 5.19 eV, ε₁ is negative for one polarisation and positive for another, and that is the widest of several such stretches. But to count as hyperbolic it has to be larger in size than ε₂ in both, and no such range is 0.05 eV wide. Within that stretch it comes nearest at 4.56 eV, where ε is −1.1 + 6.0i across c and 1.0 + 5.7i along c."]}, "run_times": {"this_property": ["r²SCAN+rVV10 single point with independent-particle optics (17 atoms, 128 k-points, 203 empty bands): 90 min on 16 vCPUs (Intel Xeon)."]}}